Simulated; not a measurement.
{"formula": "Ag6NbCl12", "space_group": "R-3", "property": "electric field gradients and quadrupole couplings", "method": {"name": "r²SCAN+rVV10", "program": "dft", "known_error": "In our tests on 74 crystals, 83 quadrupole couplings of various elements lay typically 10% from the measured ones, and within 25% four times in five, though small ones can be far off."}, "notes": ["The gradients are for atoms at rest. Vzz is the tensor's principal value of largest size. A coupling is the size of eQVzz/h, for the isotope's tabulated quadrupole moment Q (Stone, IAEA, INDC(NDS)-0833, 2021). A site's number counts its element's sites in the structure's order."], "caution": "Some of these results are doubtful; see the notes after them.", "structure": {"cell": {"a": 11.546, "c": 11.536}, "sites": [["Ag", "18f", 0.0167, 0.2495, 0.6261], ["Nb", "3a", 0, 0, 0], ["Cl", "18f", 0.0046, 0.2076, 0.3837], ["Cl", "18f", 0.0257, 0.1785, 0.8811]], "relaxed_in": "r²SCAN+rVV10", "starting_structure": "a calculated one from the Alexandria database"}, "values": {"sites": {"Ag": {"Vzz_1e21_V_per_m2": -4.37, "asymmetry": 0.11}, "Nb": {"Vzz_1e21_V_per_m2": -0.13, "asymmetry": 0.0, "isotope": "93Nb", "quadrupole_coupling_size_MHz": 0.994, "highest_NQR_line_MHz": 0.166}, "Cl1": {"Vzz_1e21_V_per_m2": 9.02, "asymmetry": 0.49, "Vzz_axis": "at 19° to its shortest bond (to Ag)", "isotope": "35Cl", "quadrupole_coupling_size_MHz": 17.8, "highest_NQR_line_MHz": 9.26}, "Cl2": {"Vzz_1e21_V_per_m2": 7.18, "asymmetry": 0.53, "Vzz_axis": "towards a neighbouring Nb", "isotope": "35Cl", "quadrupole_coupling_size_MHz": 14.2, "highest_NQR_line_MHz": 7.42}}}, "ground_state": {"method": "r²SCAN+rVV10", "program": "dft", "energy_above_hull_meV_per_atom": 30, "magnetic_order": "none"}, "notes_on_the_results": {"notes": ["By Löwdin's projections, Cl1's p orbital along the axis of Vzz holds 1.77 electrons, and the two across it 1.90 each on average; Cl2's p orbital along the axis of Vzz holds 1.71 electrons, and the two across it 1.83 each on average. These counts move charge from anions to cations, so they compare only between sites with like neighbours, and to about 0.03 electron. In our tests an imbalance of under 0.2 electron followed the gradient poorly.", "At Ag and Nb, a coarser mesh of k-points may change the gradient by up to a quarter, or by 0.04 × 10²¹ V/m² where it is small.", "The remaining notes are on the crystal's structure and ground state.", "The ground state's Fermi level lies about 0.3 eV below a gap of about 0.9 eV, with 1 hole between them for every 19 atoms.", "By the formula's charges, there are holes on its Ag or its anions, which r²SCAN+rVV10 may spread too far. So the real crystal may have moments or a gap, as most other salts with such holes do in our calculations."]}, "run_times": {"this_property": ["r²SCAN+rVV10 single point with electric field gradients, 2 runs (19 atoms): 34 s (250 k-points) and 47 s (540 k-points) on 16 vCPUs (Intel Xeon).", "r²SCAN+rVV10 single point (19 atoms, 250 k-points): 52 s on 16 vCPUs (Intel Xeon).", "Together these used 35 vCPU-minutes."]}}